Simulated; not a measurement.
{"formula": "Sr3Ac2UP6", "space_group": "C2/m", "property": "Bader charges", "method": {"name": "r²SCAN+rVV10, with Bader's analysis of the density", "program": "our DFT code", "known_error": "In our tests on over 100 crystals, our DFT code's and VASP's mean charges of an element differed by 0.01 e in the median, and by about 0.3 e at most, in perchlorates, where our DFT code's match a calculation with all the electrons."}, "notes": ["A Bader charge is not an oxidation state: in a salt it's usually smaller, and in an alloy it also counts how the atoms share the space.", "Our own script averages the atoms' charges, and gives any maximum of the density on a bond between two like atoms of a non-metal or metalloid to those atoms.", "The values leave out spin–orbit coupling.", "The remaining notes are on the crystal's structure and ground state.", "With spin–orbit coupling a gap in r²SCAN+rVV10 is usually too narrow, so it needn't be nearer the real one than the gap without."], "caution": "The crystal's structure or ground state is in some doubt; see the notes after the results.", "structure": {"cell": {"a": 7.491, "b": 12.955, "c": 7.444, "beta": 109.82}, "sites": [["Sr", "2a", 0, 0, 0], ["Sr", "4g", 0, 0.3307, 0], ["Ac", "4h", 0, 0.1664, 0.5], ["U", "2d", 0, 0.5, 0.5], ["P", "4i", 0.2789, 0, 0.7219], ["P", "8j", 0.2252, 0.3504, 0.7271]], "relaxed_in": "r²SCAN+rVV10", "starting_structure": "a calculated one from the Alexandria database"}, "values": {"mean_charges_e": {"Sr": 1.44, "Ac": 1.85, "U": 1.86, "P": -1.65}, "mean_basin_volumes_Å3": {"Sr": 20.0, "Ac": 25.6, "U": 19.8, "P": 34.8}}, "ground_state": {"method": "r²SCAN+rVV10", "program": "our DFT code", "energy_above_hull_meV_per_atom": 54, "magnetic_order": "none"}, "notes_on_the_results": {"notes": ["The remaining notes are on the crystal's structure and ground state.", "At its size, the gap in r²SCAN+rVV10 is typically 20 to 40% too narrow, by our tests, and can be under half the real one."]}, "run_times": {"this_property": ["Our DFT code, r²SCAN+rVV10 single point with Bader charges (12 atoms, 5×5×5 k-mesh): 34 s on 16 vCPUs (Intel Xeon)."]}}